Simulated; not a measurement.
{"formula": "ZrC5H5Br3", "space_group": "P-1", "property": "spin–orbit splittings at the band edges", "method": {"name": "r²SCAN with spin–orbit coupling", "program": "dft", "known_error": "In our tests on 11 semiconductors with no atom heavier than tellurium, r²SCAN's split-off energies were typically 5% under the measured ones (in Carrier and Wei, arXiv:cond-mat/0403409), while its gaps are usually too narrow, and its spin splittings have had only one test against measurement (Sakano et al., arXiv:1205.3005)."}, "notes": ["The bands, and so the gap, were made self-consistent with spin–orbit coupling, with no atom moved.", "The crystal has an inversion, which with time reversal keeps every level twofold, so no band's spins are split.", "Coordinates of k are in the reciprocal axes of the conventional cell.", "The remaining notes are on the crystal's structure and ground state.", "The gap in r²SCAN+rVV10 is typically 20 to 30% too narrow, by our tests."], "values": {"r²SCAN_gap_without_the_coupling_eV": 2.59, "r²SCAN_gap_with_the_coupling_eV": 2.58, "valence_top_at": "zone-boundary point k = (0, 0.5, −0.5)", "conduction_bottom_at": "near k = (−0.25, 0.17, 0.33)", "valence_spin_splitting_meV": 0, "valence_spin_splitting_coefficient_α_eV_Å": 0, "conduction_spin_splitting_meV": 0, "conduction_spin_splitting_coefficient_α_eV_Å": 0}, "structure": {"cell": {"a": 6.6, "b": 7.124, "c": 9.042, "alpha": 100.47, "beta": 92.26, "gamma": 102.87}, "sites": [["Zr", "2i", 0.2199, 0.4265, 0.3356], ["C", "2i", 0.0645, 0.8766, 0.7606], ["C", "2i", 0.083, 0.2945, 0.0643], ["C", "2i", 0.0909, 0.7377, 0.8496], ["C", "2i", 0.1262, 0.0724, 0.2092], ["C", "2i", 0.2188, 0.1796, 0.1022], ["H", "2i", 0.1105, 0.3907, 0.9843], ["H", "2i", 0.1719, 0.9346, 0.6843], ["H", "2i", 0.1913, 0.9702, 0.2593], ["H", "2i", 0.2219, 0.6703, 0.8517], ["H", "2i", 0.3673, 0.1755, 0.0572], ["Br", "2i", 0.0425, 0.322, 0.5987], ["Br", "2i", 0.4357, 0.6779, 0.1919], ["Br", "2i", 0.4684, 0.7241, 0.5783]], "relaxed_in": "r²SCAN+rVV10", "starting_structure": "a measured one from the Crystallography Open Database"}, "ground_state": {"method": "r²SCAN+rVV10", "program": "dft", "energy_above_hull_meV_per_atom": 88, "magnetic_order": "none"}, "notes_on_the_results": {"notes": ["Without the coupling, neither edge is a threefold level that lies clear of the other bands, so no split-off energy is given."]}, "run_times": {"this_property": ["r²SCAN single point, 2 runs (28 atoms): 5 s (30 k-points) and 12 s (100 k-points) on 16 vCPUs (AMD EPYC).", "r²SCAN single point with band energies, 3 runs (28 atoms, 30 k-points): from 7 s (bands at 15 k-points) to 14 s (bands at 114 k-points) on 16 vCPUs (AMD EPYC), summing to 30 s.", "r²SCAN+SOC single point with band energies (28 atoms, 30 k-points, with a search for the band edges over many further k-points): 19 s on 16 vCPUs (AMD EPYC).", "Together these used 18 vCPU-minutes."]}}